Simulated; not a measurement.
{"formula": "Ca2Al2O5", "space_group": "Fmmm", "property": "point defect", "of": {"defect": "Al on Ca's site"}, "method": {"name": "DD-RSH-CAM supercell at one k-point, with the atoms held where r²SCAN left them after a search in PBEsol, and corrected for its size", "program": "VASP 6.6.1, with our DFT code for the band gap and the permittivities, and pydefect 0.10.1 for the correction"}, "notes": ["Charges from +1 to −3 were calculated, in a supercell of 90 atoms whose images lie 11.0 Å apart. There, at one mean-value k-point, away from Γ, VASP relaxed 20 defect structures with PBEsol, and then, with r²SCAN, the best at each charge that the defect held. A relaxation stops, often at its first step in the second functional, once it is predicted to gain under 4 meV more in the first or 8 meV in the second, and that gain is counted. One that runs out of steps may have up to 50 meV left. The size correction (after Kumagai and Oba) uses a static permittivity of 9.8 to 11.7 by axis.", "VASP then ran DD-RSH-CAM on four of the defect's structures and on the perfect cell, with the atoms held. Those are the states that were stable in r²SCAN or might become so, and the hybrid hasn't tested any other charge. The valence-band top is the perfect cell's highest level, moved by r²SCAN's step from its k-point to the true top, and the gap of 7.0 eV is DD-RSH-CAM's by our DFT code. DD-RSH-CAM's share of exact exchange falls from 100% at short range to 31% at long range, which is the inverse of the crystal's electronic permittivity, and is half way between at 0.3 Å.", "This Al has its usual valence at a charge of +1, so at −2 the last electrons may be trapped on the host's atoms beside it. Only the nearest neighbours are listed, so longer bonds may be left out.", "In our tests on nine oxides of Zn, Cd or main-group metals, DD-RSH-CAM's gap was always wider than the measured one, by 0.7 eV on average. So this gap may be too wide, and levels may lie nearer one edge or both than is given.", "The remaining notes are on the crystal's structure and ground state.", "The crystal lies 28 meV per atom above another structure of this formula, a measured one (COD 9002389) in space group Ima2.", "The gap in r²SCAN is typically 20 to 30% too narrow, by our tests."], "caution": "Some of these results are doubtful; see the notes after them.", "structure": {"cell": {"a": 7.439, "b": 7.616, "c": 14.447}, "sites": [["Ca", "16m", 0, 0.227, 0.1437], ["Al", "8d", 0.25, 0, 0.25], ["Al", "8g", 0.3232, 0, 0], ["O", "8f", 0.25, 0.25, 0.25], ["O", "8h", 0, 0.3356, 0], ["O", "8i", 0, 0, 0.2619], ["O", "16n", 0.2185, 0, 0.1082]], "relaxed_in": "r²SCAN", "starting_structure": "a calculated one from the Alexandria database"}, "values": {"host_band_gap_eV": 6.96, "stable_charges": null, "transition_levels": [{"charges": "+1/-1", "above_valence_band_eV": null, "below_conduction_band_eV": null}, {"charges": "-1/-2", "above_valence_band_eV": null, "below_conduction_band_eV": null}]}, "ground_state": {"method": "r²SCAN", "program": "our DFT code", "energy_above_hull_meV_per_atom": 28, "magnetic_order": "none"}, "notes_on_the_results": {"notes": ["As the Fermi level rises through the gap, the defect's charge seems to go from +1 to −1, then −2. (+1/−1) isn't settled: at a charge of 0, the search for a trapped electron found only one that has at most a quarter of its orbital on any one atom, and whose depth this method can't give. Such a carrier can still be a small polaron that one atom shares with its neighbours. By r²SCAN or r²SCAN+rVV10, with the self-interaction taken out, most that we examined had over two thirds of their orbital on seven atoms. Whatever that state's energy, the charges +1 and −1 cross 5.66 eV above the valence-band top and 1.30 eV below the conduction-band bottom, so the donor level is at least that deep. The charge of −1 may not be stable at all, since the state at a charge of 0 may lie lower. (−1/−2) isn't settled, and came out 6.55 eV above the valence-band top and 0.41 eV below the conduction-band bottom.", "Counting from the valence-band top, the study from r²SCAN's energies, in HSE06's gap of 5.2 eV, has (+1/−1) unsettled at 4.41 eV; (−1/−2) at 5.12 eV. That puts (−1/−2) 0.03 eV below HSE06's conduction-band bottom.", "At a charge of +1, it has 6 O at 1.91 to 2.18 Å, where Ca had 7 O at 2.23 to 2.49 Å (of which 1 O is now 3.05 Å away), and lies 0.5 Å off the site. At a charge of −1, it has 3 O at 1.84 to 1.91 Å, where Ca had 7 O at 2.23 to 2.49 Å (of which 4 O are now 2.98 to 3.51 Å away), and lies 1.0 Å off the site, and one O atom has moved 1.4 Å off its site. At a charge of −2, with one unpaired electron and 50% of the atoms' spin on one Al, it has 3 O at 1.90 to 2.00 Å, where Ca had 7 O at 2.23 to 2.49 Å (of which 4 O are now 2.94 to 3.43 Å away), and lies 0.9 Å off the site, and one O atom has moved 1.4 Å off its site."], "on_the_method": {"known_error": "This sort of defect wasn't checked systematically, but donors' levels deeper than 0.1 eV were 0.4 eV from measured ones on average, and anion vacancies' 0.2 eV."}}, "run_times": {"this_property": ["Our DFT code, r²SCAN DFPT permittivity and Born charges with their ground state (18 atoms, 45 k-points, further k-points of its own for the field's response): 13 s on 16 vCPUs (AMD EPYC).", "Our DFT code, RPA@r²SCAN dielectric matrix at one q-point with its ground state (18 atoms, 3 k-points, 854 empty bands, 150 eV screening cutoff): 12 s on 16 vCPUs (Intel Xeon).", "Our DFT code, DD-RSH-CAM single point (18 atoms, 32 k-points): 27 s on 16 vCPUs (AMD EPYC).", "Our DFT code, r²SCAN single point (18 atoms, 45 k-points): 8 s on 4 vCPUs (AMD EPYC).", "Our DFT code, HSE06 single point (18 atoms, 32 k-points): 25 s on 16 vCPUs (AMD EPYC).", "Our DFT code, r²SCAN single point with band energies (18 atoms, 96 k-points, bands at 4 k-points): 15 s on 4 vCPUs (AMD EPYC).", "Our DFT code, r²SCAN DFPT Γ-point phonons, permittivity and Born charges with their ground state (18 atoms, 45 k-points, further k-points of its own for the field's response): 24 s on 16 vCPUs (AMD EPYC).", "pydefect, finite-size charge corrections, 31 runs: 2 to 4 s each on 4 vCPUs (AMD EPYC), summing to 70 s.", "Its runs, timed or not, include those on the perfect crystal, and the semilocal search for the defect's structures."]}}